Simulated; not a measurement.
{"material": "amorphous Ti₅₂La₃₆Al₁₂ oxide", "nominal_atomic_percent": {"Al": 4.35, "La": 13.04, "O": 63.77, "Ti": 18.84}, "how_its_cells_were_made": "The learned potential PET-MAD-S 1.6 cooled 6 melts of about 101 atoms (starting temperature 3400 to 3900 K) at 75 to 86 K/ps, with its pressure corrected to DFT's, to 45% of their starting temperature, and then to 300 K in a few ps. VASP, in r²SCAN+rVV10 without spin, then relaxed each glass's atoms and volume at 0 K. Springs kept the hot anions from pairing. So fast a quench leaves more disorder than a real glass has, and the composition may really crystallise or unmix.", "cells": 6, "density": {"method": "The volume that VASP's r²SCAN+rVV10 gave after the learned potential's quench.", "known_error": "It was 4% from the measured density (root mean square) in 45 oxide glasses and dense films.", "g_per_cm3": 4.88}, "thermal_conductivity": {"method": "Calculated by the harmonic theory of Allen and Feldman, in r²SCAN+rVV10 without spin, by our plane-wave PAW DFT code. That relaxed each cell's atoms again at its volume, to 0.003 eV/Å, and found its force constants by perturbation theory, at 500 eV and Γ. They were interpolated to 4×4×4 wavevectors, with the long-ranged forces of the Born charges. A mode's diffusivity sums its couplings to the others by the heat flux, and we gave that sum's delta function a Gaussian's standard deviation of 1.1 to 1.2 meV, which is four spacings of the lower half of the modes. The modes have Bose–Einstein statistics, and the structure is frozen at every temperature. Anharmonicity, the long free paths of sound waves, any electrons' heat and a film's interfaces are left out.", "known_error": "It usually reads low, and it failed its check on films. For about 55 bulk oxide glasses at room temperature, it gave a median 0.8 of the measured value, and 0.65 to 1.1 for eight in ten. About a quarter of those were measured as diffusivities, which we multiplied by our own heat capacities. For 19 oxide and nitride films the median was 0.8 too, but that range was 0.5 to 1.6, and it predicted the changes between one laboratory's films no better than assuming none. In–Zn and In–Ga–Zn oxides read 0.45 to 0.75, and no oxide of Hf or Zr could be checked. Other temperatures are nearly unchecked, and the cold values can be much lower still, as Si₃N₄'s was at 100 K.", "numerical_tests": "In tests on three to fourteen oxide cells each, other k-points, a higher cutoff or HSE06 moved the value at 300 K by under 2%. Twice the atoms moved Al₂O₃'s by 2%, and SiO₂'s by −1 ± 8%. VASP's force constants, with our own sum, agreed within 3% in two cells.", "cautions": ["Some of these results are doubtful; see the notes after them."], "at_300_k_w_per_m_k": 0.873, "its_standard_error_over_the_cells": 0.02, "by_cell_at_300_k_w_per_m_k": {"1": 0.916, "2": 0.844, "3": 0.895, "4": 0.929, "5": 0.783, "6": 0.868}, "thermal_diffusivity_at_300_k_mm2_per_s": 0.366, "by_temperature_w_per_m_k": {"100 K": 0.413, "150 K": 0.586, "200 K": 0.714, "250 K": 0.806, "300 K": 0.873, "400 K": 0.957, "500 K": 1.0, "600 K": 1.03}, "notes_on_the_results": {"cautions": ["In cells 3 and 5, some interpolated modes away from Γ are imaginary, and are left out."]}}, "minimum_thermal_conductivity": {"method": "Cahill and Pohl's formula, for comparison, with the speeds of sound from Voigt's averages of VASP's r²SCAN+rVV10 elastic constants. For those a learned potential proposed how the ions follow a strain.", "known_error": "For about 75 oxides and nitrides, the value at 300 K was a median 1.0 times the measured one, and 0.7 to 1.6 for eight in ten. Such cells' Young's moduli average about a fifth under the measured ones, so the speeds are probably a tenth low.", "longitudinal_and_transverse_speeds_km_per_s": [5.35, 2.75], "at_300_k_w_per_m_k": 0.96, "at_high_temperature_w_per_m_k": 1.1}, "thermodynamics": {"method": "Our harmonic sums over the same r²SCAN+rVV10 modes of our DFT code, at constant volume.", "known_error": "They weren't checked against measurements. They leave out anharmonicity, expansion, the glass transition and the configurational entropy.", "heat_capacity_j_per_g_k": {"100 K": 0.2, "150 K": 0.304, "200 K": 0.384, "250 K": 0.444, "300 K": 0.488, "400 K": 0.544, "500 K": 0.577, "600 K": 0.597}, "vibrational_entropy_at_300_k_j_per_k_and_mole_of_atoms": 19.7, "zero_point_energy_mev_per_atom": 69.0}, "vibrations": {"method": "Our sums over the same harmonic r²SCAN+rVV10 modes and Allen–Feldman diffusivities of our DFT code, with the cells pooled. A participation ratio is 1 where all atoms share a mode's energy equally.", "known_error": "They weren't checked against measurements. In four cells of various glasses, VASP's wavenumbers agreed within about 5 cm⁻¹ (root mean square). So small a cell describes the lowest band poorly, and overstates a localised mode's participation ratio.", "columns": ["per cent of the modes", "their mean diffusivity in mm²/s", "per cent of the conductivity at 300 K", "their mean participation ratio at Γ", "per cent of the infrared intensity at Γ, by the Born charges of every cell"], "by_wavenumber_per_cm": {"0 to 50": [1.8, 0.917, 5.9, 0.16, 0.2], "50 to 100": [7.3, 0.493, 12.8, 0.17, 1.3], "100 to 150": [8.7, 0.401, 12.3, 0.28, 2.9], "150 to 200": [8.7, 0.364, 10.8, 0.45, 5.6], "200 to 250": [8.8, 0.347, 10.0, 0.45, 6.3], "250 to 300": [8.9, 0.344, 9.6, 0.44, 6.8], "300 to 350": [8.3, 0.34, 8.5, 0.42, 7.8], "350 to 400": [7.6, 0.333, 7.1, 0.41, 9.8], "400 to 450": [6.7, 0.318, 5.5, 0.37, 8.0], "450 to 500": [5.9, 0.303, 4.3, 0.33, 7.9], "500 to 550": [4.7, 0.296, 3.1, 0.32, 8.6], "550 to 600": [4.2, 0.299, 2.5, 0.28, 8.6], "600 to 650": [4.1, 0.294, 2.2, 0.29, 8.2], "650 to 700": [3.9, 0.311, 2.0, 0.28, 8.3], "700 to 750": [3.1, 0.313, 1.4, 0.27, 3.6], "750 to 800": [3.4, 0.25, 1.1, 0.24, 2.7], "800 to 850": [2.6, 0.245, 0.7, 0.16, 2.2], "850 to 900": [1.1, 0.117, 0.1, 0.08, 0.8], "900 to 950": [0.1, 0.097, 0.0, 0.04, 0.2]}}, "dielectric_response": {"method": "Perturbation theory in r²SCAN+rVV10 by our DFT code, on a shifted 2×2×2 mesh, with the ions' part from the harmonic modes at Γ. One soft mode can dominate that part in a cell, so these are medians over every cell.", "known_error": "These weren't themselves checked against measurements. In 356 oxide cells both constants were a median 2% above those of a method in VASP, whose static constant erred by about 25% against measured oxides. That one was 1.6 to 1.8 times too high for five of nine films with much La or Zr, and only 0.4 to 0.6 of the four highest measured constants, those of Nb₂O₅, SrTa₂O₆, LaLuO₃ and a bismuth borate.", "electronic_dielectric_constant": 4.48, "static_dielectric_constant": 23.5, "mean_born_charges_e": {"Al": 3.0, "La": 4.33, "O": -2.45, "Ti": 4.58}}, "run_times": ["r²SCAN+rVV10 relaxation, perturbation theory with a field and Allen–Feldman sums in our DFT code, 6 runs (97 to 102 atoms): 558 to 685 s each on 16 vCPUs (AMD EPYC)."]}